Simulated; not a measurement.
{"formula": "HgGa4As4Se", "space_group": "R3m", "property": "surface energy and band edges", "of": {"face": "(1 1 -2 0)", "termination": "HgGa4As4Se, with HgGa4As4Se at 2.01 Å beneath it as cut"}, "method": {"name": "r²SCAN+rVV10 on a slab, with HSE06 for the band edges that are marked so", "program": "dft", "known_error": "In our tests on ten faces, ionisation energies were on average 0.4 eV off in HSE06 and 0.8 in r²SCAN, and up to 1.1 and 1.7 too low (MgO), and seven faces' affinities 0.3 and 0.4 eV off on average, and up to 0.9 and 1.2; the surface energy is untested."}, "notes": ["The cut breaks 6.8 Ga–As (2.45 to 2.46 Å) and 1.7 Hg–Se (2.68 Å) bonds per nm², for the two new faces together.", "The slab is bare and stoichiometric. A learned potential (PET-OMat) chose its cut and starting positions, from which r²SCAN+rVV10 relaxed it, with its middle held. A reconstruction may have been missed.", "The remaining notes are on the crystal's structure and ground state.", "Without spin–orbit coupling, a narrow gap in r²SCAN+rVV10 of a compound of Sb, Te, Hg or Tl can be too wide as well as too narrow.", "With spin–orbit coupling a gap in r²SCAN+rVV10 is usually too narrow, so it needn't be nearer the real one than the gap without."], "structure": {"cell": {"a": 4.026, "c": 50.365}, "sites": [["Hg", "3a", 0, 0, 0], ["Ga", "3a", 0, 0, 0.1949], ["Ga", "3a", 0, 0, 0.3992], ["Ga", "3a", 0, 0, 0.5925], ["Ga", "3a", 0, 0, 0.7971], ["As", "3a", 0, 0, 0.0503], ["As", "3a", 0, 0, 0.2436], ["As", "3a", 0, 0, 0.4479], ["As", "3a", 0, 0, 0.8457], ["Se", "3a", 0, 0, 0.6402]], "relaxed_in": "r²SCAN+rVV10", "starting_structure": "a calculated one, made by putting other elements into a structure from the Materials Project or the Crystallography Open Database and relaxing it with the learned potential PET-OMat", "slab": {"atoms": 90, "thickness_A": 18.1, "surface_cell": {"a": 6.97, "b": 16.95, "gamma": 82.1}}}, "values": {"surface_energy_J_per_m2": 0.7, "ionisation_energy_eV": 5.15, "electron_affinity_eV": 4.59, "ionisation_energy_hse06_eV": 5.34, "electron_affinity_hse06_eV": 4.35, "gap_at_face_eV": 0.56, "tensile_surface_stress_averaged_over_directions_N_per_m": 0.8, "outer_atoms_move_out_from_slab_middle_A": {"Ga": -0.49, "As": 0.2, "Hg": -0.24, "Se": 0.51}}, "ground_state": {"method": "r²SCAN+rVV10", "program": "dft", "energy_above_hull_meV_per_atom": 17, "magnetic_order": "none"}, "notes_on_the_results": {"notes": ["The values leave out spin–orbit coupling, which takes the crystal's gap from 0.56 to 0.45 eV, and can move both band edges."]}, "run_times": {"this_property": ["The learned potential PET-OMat, first guess at the structure, which DFT may not use (10 atoms): 8 s on 4 vCPUs (AMD EPYC).", "The learned potential PET-OMat, screening and relaxations of candidate slabs, 4 runs (at most 128 atoms): from 34 s (1 face) to 4.7 min (14 faces) on 16 vCPUs, summing to 7.8 min.", "r²SCAN+rVV10 relaxation in a fixed cell, 7 runs (cell with vacuum): from 41 s (20 atoms, 54 k-points, 4 steps) to 3.5 min (90 atoms, 8 k-points, 7 steps) on 16 vCPUs (AMD EPYC), summing to 15 min.", "r²SCAN+rVV10 single point, 27 runs: from 12 s (10 atoms, 119 k-points) to 8.9 min (100 atoms, 28 k-points, cell with vacuum) on 16 vCPUs (AMD EPYC), summing to 69 min.", "r²SCAN+rVV10 single point, 2 runs: 29 s (20 atoms, 15 k-points, cell with vacuum) and 60 s (10 atoms, 170 k-points) on 4 vCPUs (AMD EPYC).", "r²SCAN+rVV10 single point (180 atoms, 14 k-points, cell with vacuum): 11 min on 32 vCPUs (Intel Xeon).", "r²SCAN+rVV10 single point with band energies, 2 runs (90 atoms, cell with vacuum): 4.8 min (7 k-points, bands at 15 k-points) and 6.0 min (10 k-points, bands at 17 k-points) on 16 vCPUs (AMD EPYC).", "r²SCAN+rVV10 single point with band energies (10 atoms, 100 k-points, bands at 1 k-point): 16 s on 4 vCPUs (AMD EPYC).", "HSE06 single point, 4 runs: from 28 s (10 atoms, 100 k-points) to 5.7 min (60 atoms, 4 k-points, cell with vacuum) on 16 vCPUs (AMD EPYC), summing to 11 min.", "Together these used 36 vCPU-hours.", "These runs were for 7 cuts of its faces together."]}}